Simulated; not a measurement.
{"material": "amorphous La₀.₈B₀.₂O₁.₅ on 4H-SiC", "family": "amorphous insulators on GaN and silicon carbide", "design": {"channel": "4H-SiC", "host": "La", "guest": "B", "share": 0.2, "nitrogen": 0}, "what": "one cell of amorphous La₀.₈B₀.₂O₁.₅", "formula": "La32B8O60", "method": "Quenched from the melt with the learned potential PET-MAD, which also gave the vibrations, and relaxed with its cell in r²SCAN (our DFT code). The gap with vibrations is from one snapshot, so its difference from the gap at rest is noisy. A gap is at Γ. It passes over one filled level for every 20 anions, and up to as many empty ones that are spread over fewer than ten atoms. The optical permittivity is from r²SCAN in VASP.", "check_against_measurements": {"summary": "Barriers for holes were compared with 18 photoemission values from three groups, mostly of simple oxides on GaN. A change of insulator within one group's values was 0.63 eV off, against 1.03 eV for predicting no change, but among the metal oxides alone it was hardly better than predicting no change. Barriers for electrons failed the same check (1.6 eV off, no better than no change), and oxynitrides, the interface's own dipole and the other properties are unchecked.", "properties": {"barrier for holes": {"bar": "missed, with an error in a change of 0.63 eV, where 0.5 was allowed and predicting no change gives 1.03", "least_change_taken_as_resolved": "0.65 eV"}}, "failed": {"barrier for electrons": "an error in a change of 1.63 eV, against a bar of 0.50 and 1.60 for predicting no change"}}, "caveats": ["The hybrid's gaps of these glasses can miss those of real films by about 2 eV either way. Silica's is 9.9 eV against a measured 8.9 (Afanas'ev and Stesmans, 2000), and MgO's barriers on GaN are 2.3 eV for holes and 0.1 for electrons, against a measured 1.2 and 2.8 (Supardan and colleagues, 2019)."], "caution": "Some of these results are doubtful; see the notes after them.", "quench_ps": 13.8, "partly_crystallised": true, "density_g_cm3": 5.865, "optical_permittivity_zz": 4.004, "gap_ev": {"r2scan": 4.114, "hse06": 5.171, "dielectric_dependent_pbe0": 5.915, "dielectric_dependent_pbe0_with_vibrations": 5.655}, "cations": {"B": {"anions_around": 3.0, "median_bond_angstrom": 1.379}, "La": {"anions_around": 7.125, "median_bond_angstrom": 2.507}}, "largest_force_left_ev_angstrom": 0.048, "structure_from_learned_potential": {"lattice_angstrom": [[11.579, 0.0, 0.0], [0.0, 11.579, 0.0], [0.0, 0.0, 11.579]], "sites_fractional": [["O", 0.221, 0.778, 0.1643], ["La", 0.028, 0.7916, 0.0692], ["La", 0.3347, 0.807, 0.0035], ["La", 0.2597, 0.5524, 0.15], ["O", 0.9563, 0.5567, 0.3851], ["O", 0.107, 0.4661, 0.616], ["O", 0.7521, 0.4023, 0.7173], ["La", 0.9893, 0.758, 0.4615], ["B", 0.9894, 0.5844, 0.9487], ["La", 0.5751, 0.3375, 0.5803], ["O", 0.0403, 0.1425, 0.8093], ["O", 0.5036, 0.2532, 0.3735], ["La", 0.654, 0.2881, 0.0023], ["La", 0.4642, 0.1197, 0.7479], ["O", 0.2528, 0.001, 0.0533], ["O", 0.3757, 0.2952, 0.6341], ["O", 0.3277, 0.5441, 0.708], ["O", 0.8148, 0.8673, 0.996], ["La", 0.1866, 0.0234, 0.8586], ["O", 0.2532, 0.3652, 0.0474], ["La", 0.2805, 0.5157, 0.4952], ["B", 0.7702, 0.7103, 0.5762], ["O", 0.9258, 0.7716, 0.2471], ["O", 0.4244, 0.945, 0.8666], ["O", 0.6974, 0.4985, 0.8938], ["La", 0.5225, 0.4373, 0.2964], ["O", 0.5548, 0.1213, 0.0833], ["La", 0.3838, 0.4086, 0.8538], ["O", 0.5461, 0.2809, 0.8361], ["La", 0.1621, 0.2663, 0.6753], ["O", 0.2652, 0.0626, 0.6614], ["O", 0.955, 0.2631, 0.6233], ["La", 0.9557, 0.1026, 0.4824], ["O", 0.434, 0.6112, 0.2246], ["O", 0.6817, 0.7389, 0.65], ["O", 0.0321, 0.1251, 0.2808], ["O", 0.901, 0.3191, 0.3337], ["La", 0.908, 0.4377, 0.5554], ["O", 0.5879, 0.9007, 0.3635], ["O", 0.305, 0.4215, 0.3143], ["O", 0.9595, 0.5414, 0.8427], ["La", 0.6145, 0.9418, 0.9738], ["La", 0.9007, 0.1834, 0.1419], ["O", 0.9012, 0.6288, 0.0175], ["La", 0.8585, 0.5082, 0.1882], ["O", 0.2765, 0.157, 0.2566], ["B", 0.6712, 0.4594, 0.7839], ["O", 0.6863, 0.6048, 0.2115], ["O", 0.954, 0.988, 0.0868], ["B", 0.1553, 0.3364, 0.9842], ["O", 0.8728, 0.9722, 0.6217], ["O", 0.1662, 0.2414, 0.4729], ["La", 0.3519, 0.156, 0.4594], ["O", 0.3228, 0.955, 0.3871], ["O", 0.6162, 0.7406, 0.9002], ["O", 0.8481, 0.3694, 0.0527], ["O", 0.5486, 0.1198, 0.5652], ["O", 0.3113, 0.7996, 0.7798], ["O", 0.3639, 0.7141, 0.4955], ["La", 0.2498, 0.8787, 0.5662], ["O", 0.0667, 0.4997, 0.2235], ["O", 0.1499, 0.6242, 0.366], ["O", 0.5035, 0.8215, 0.1086], ["O", 0.7572, 0.9881, 0.1525], ["O", 0.0826, 0.9343, 0.4425], ["La", 0.8852, 0.0068, 0.8185], ["La", 0.4843, 0.6611, 0.6491], ["La", 0.1384, 0.3, 0.2854], ["La", 0.6747, 0.9571, 0.5758], ["O", 0.8592, 0.6446, 0.6184], ["B", 0.4033, 0.8747, 0.7705], ["La", 0.6166, 0.0991, 0.3], ["O", 0.4921, 0.5005, 0.494], ["B", 0.7818, 0.3212, 0.3399], ["O", 0.3673, 0.602, 0.9747], ["La", 0.7849, 0.6842, 0.8342], ["O", 0.315, 0.1928, 0.8777], ["O", 0.1202, 0.7344, 0.6086], ["B", 0.0601, 0.5609, 0.3267], ["La", 0.3607, 0.1772, 0.0753], ["O", 0.0695, 0.2738, 0.0379], ["La", 0.5579, 0.6085, 0.0457], ["O", 0.7717, 0.0744, 0.4149], ["O", 0.0492, 0.8701, 0.8794], ["O", 0.8225, 0.164, 0.9415], ["O", 0.1461, 0.3748, 0.8706], ["O", 0.7746, 0.7601, 0.4686], ["O", 0.5114, 0.4031, 0.0809], ["La", 0.1488, 0.6157, 0.7586], ["O", 0.7202, 0.2817, 0.2436], ["O", 0.5664, 0.4911, 0.7361], ["O", 0.463, 0.8845, 0.6702], ["La", 0.4221, 0.792, 0.3144], ["La", 0.1689, 0.9826, 0.2543], ["B", 0.8429, 0.949, 0.08], ["O", 0.1012, 0.6097, 0.9782], ["La", 0.9295, 0.3186, 0.8629], ["O", 0.7273, 0.3781, 0.4286], ["O", 0.6745, 0.9985, 0.7887], ["La", 0.7326, 0.7958, 0.268]]}, "structure_after_r2scan": {"lattice_angstrom": [[11.98, 0.086, 0.041], [0.086, 11.633, -0.204], [0.041, -0.204, 11.16]], "sites_fractional": [["O", 0.2154, 0.7798, 0.1654], ["La", 0.0344, 0.7841, 0.0781], ["La", 0.3252, 0.8166, 0.9949], ["La", 0.2483, 0.5594, 0.158], ["O", 0.9429, 0.5717, 0.3849], ["O", 0.1039, 0.4658, 0.6008], ["O", 0.7352, 0.4424, 0.7137], ["La", 0.986, 0.7766, 0.4747], ["B", 0.9862, 0.5766, 0.9511], ["La", 0.5769, 0.3398, 0.5981], ["O", 0.0328, 0.1333, 0.7919], ["O", 0.4827, 0.2396, 0.3135], ["La", 0.6552, 0.2813, 0.991], ["La", 0.4539, 0.1183, 0.7429], ["O", 0.2736, 0.0095, 0.0675], ["O", 0.3675, 0.2875, 0.6361], ["O", 0.3191, 0.5413, 0.712], ["O", 0.8212, 0.8535, 0.9666], ["La", 0.1838, 0.0541, 0.8863], ["O", 0.2364, 0.3608, 0.0709], ["La", 0.2668, 0.5373, 0.4977], ["B", 0.769, 0.7143, 0.576], ["O", 0.9311, 0.798, 0.2565], ["O", 0.4341, 0.9457, 0.8656], ["O", 0.6931, 0.4916, 0.9179], ["La", 0.5103, 0.4382, 0.2996], ["O", 0.5688, 0.1175, 0.0747], ["La", 0.3785, 0.4055, 0.8643], ["O", 0.5573, 0.2768, 0.8137], ["La", 0.1612, 0.2761, 0.6664], ["O", 0.2661, 0.0585, 0.6862], ["O", 0.9454, 0.2794, 0.6315], ["La", 0.9565, 0.1072, 0.4845], ["O", 0.427, 0.6077, 0.2318], ["O", 0.6748, 0.729, 0.644], ["O", 0.0254, 0.1215, 0.2761], ["O", 0.8944, 0.324, 0.3429], ["La", 0.9062, 0.4522, 0.5607], ["O", 0.5992, 0.9037, 0.3582], ["O", 0.2933, 0.4216, 0.3244], ["O", 0.9629, 0.536, 0.8374], ["La", 0.6139, 0.9303, 0.968], ["La", 0.8974, 0.1718, 0.1393], ["O", 0.8999, 0.6237, 0.0225], ["La", 0.8481, 0.498, 0.1879], ["O", 0.2635, 0.1628, 0.2614], ["B", 0.6578, 0.4713, 0.8018], ["O", 0.6819, 0.6053, 0.2035], ["O", 0.9529, 0.9825, 0.0474], ["B", 0.1541, 0.322, 0.9943], ["O", 0.8766, 0.9582, 0.6061], ["O", 0.1562, 0.2211, 0.4734], ["La", 0.3551, 0.1653, 0.4491], ["O", 0.3292, 0.9611, 0.3892], ["O", 0.6134, 0.7321, 0.8946], ["O", 0.861, 0.3564, 0.052], ["O", 0.551, 0.1318, 0.5448], ["O", 0.3483, 0.787, 0.7658], ["O", 0.367, 0.7182, 0.495], ["La", 0.2531, 0.8835, 0.572], ["O", 0.0537, 0.4964, 0.2236], ["O", 0.1322, 0.6316, 0.3629], ["O", 0.5049, 0.8162, 0.1086], ["O", 0.7673, 0.9769, 0.1338], ["O", 0.091, 0.941, 0.4529], ["La", 0.879, 0.0067, 0.8062], ["La", 0.4843, 0.6574, 0.6541], ["La", 0.1295, 0.3017, 0.2847], ["La", 0.6743, 0.9575, 0.5676], ["O", 0.8616, 0.6628, 0.6259], ["B", 0.4216, 0.877, 0.7623], ["La", 0.6266, 0.1015, 0.2963], ["O", 0.4882, 0.4921, 0.5035], ["B", 0.7786, 0.3205, 0.3464], ["O", 0.3502, 0.6005, 0.9771], ["La", 0.7821, 0.6694, 0.8363], ["O", 0.3311, 0.1992, 0.8972], ["O", 0.1284, 0.7371, 0.6156], ["B", 0.0443, 0.5671, 0.3259], ["La", 0.3804, 0.1906, 0.1023], ["O", 0.0773, 0.2434, 0.0346], ["La", 0.5426, 0.6091, 0.0423], ["O", 0.7787, 0.0813, 0.4109], ["O", 0.1407, 0.8392, 0.9074], ["O", 0.8205, 0.1647, 0.9244], ["O", 0.1473, 0.3613, 0.8789], ["O", 0.7759, 0.7632, 0.4663], ["O", 0.4964, 0.3906, 0.0651], ["La", 0.1601, 0.6324, 0.778], ["O", 0.7243, 0.2841, 0.2409], ["O", 0.5492, 0.4989, 0.7717], ["O", 0.4746, 0.8997, 0.658], ["La", 0.4347, 0.7998, 0.3135], ["La", 0.1744, 0.9855, 0.2596], ["B", 0.8477, 0.9378, 0.0533], ["O", 0.0933, 0.5964, 0.9882], ["La", 0.9383, 0.311, 0.8588], ["O", 0.7188, 0.3702, 0.4397], ["O", 0.683, 0.9954, 0.7795], ["La", 0.7422, 0.7937, 0.2617]]}, "notes_on_the_results": {"known_limit": "Against 12 measured cases on GaN and SiC, ten of this method's conduction edges were within about 0.8 eV, as often high as low. MgO's was about 3 eV too low, and that of an oxide of Al and Ti 1.5 eV too high. So a change in the barrier for electrons between insulators was no better than predicting none. "}, "run_times": ["r²SCAN and HSE06 on the channel's crystal in our DFT code (8 atoms): 8 s on 16 vCPUs (Intel Xeon).", "melt, quench and vibrations of the glass with PET-MAD, 6 runs (100 atoms): 1,336 to 2,156 s each on 4 vCPUs (AMD EPYC).", "r²SCAN relaxation of the glass in our DFT code, 6 runs (100 atoms): 276 to 1,097 s each on 16 vCPUs (AMD EPYC, Intel Xeon).", "levels of the glass in our DFT code, once with HSE06 and twice with dielectric-dependent PBE0, 6 runs (100 atoms): 235 to 538 s each on 16 vCPUs (AMD EPYC, Intel Xeon).", "melt and quench of the insulator on the channel with PET-MAD, 10 runs (270 atoms): 1,146 to 1,769 s each on 16 vCPUs (AMD EPYC).", "r²SCAN relaxation of the stack in our DFT code, 10 runs (366 atoms): 271 to 1,052 s each on 16 vCPUs (AMD EPYC, Intel Xeon)."]}